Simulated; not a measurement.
{"formula": "Zr3Ir", "space_group": "Cmcm", "property": "Mössbauer parameters", "of": {"nucleus": "193Ir"}, "method": {"name": "r²SCAN", "program": "dft", "known_error": "These runs use's own PAW data, which differ from the ground state's."}, "notes": ["Spin–orbit coupling is left out, which can move the gradients at and beside Ir. In our tests it moved some heavy elements' by next to nothing, and Bi's in Bi₂Se₃ by over half."], "caution": "The crystal's structure or ground state is in some doubt; see the notes after the results.", "values": {"sites": {"Ir": {"isomer_shift_mm_per_s": 2.63, "quadrupole_splitting_mm_per_s": 5.54, "Vzz_1e21_V_per_m2": 35.9, "asymmetry": 0.08, "Vzz_axis": "along a"}}}, "structure": {"cell": {"a": 3.347, "b": 10.865, "c": 9.318}, "sites": [["Zr", "4c", 0, 0.0789, 0.25], ["Zr", "8f", 0, 0.3672, 0.0499], ["Ir", "4c", 0, 0.7769, 0.25]], "relaxed_in": "r²SCAN", "starting_structure": "a calculated one from the Alexandria database"}, "ground_state": {"method": "r²SCAN", "program": "dft", "energy_above_hull_meV_per_atom": 46, "magnetic_order": "none"}, "notes_on_the_results": {"notes": ["The parameters are for atoms at rest. Velocities are for the γ ray of 73 keV. The splitting has the sign of eQVzz, for the ground level's tabulated quadrupole moment Q of +751 mb (Stone, IAEA, INDC(NDS)-0833, 2021).", "By Löwdin's projections in the DFT code, Ir's d orbitals hold 7.99 electrons, and dxy + dx²−y² − (dxz + dyz)/2 − dz² is −0.04, with z along the axis of Vzz. These counts move charge from anions to cations, so they compare only between sites with like neighbours, and to about 0.03 electron. A positive imbalance makes Vzz more positive, but uneven p orbitals, which aren't counted, often outweigh it.", "The isomer shift is against Ir metal, from the density at the nucleus by a straight line that is fitted to the measured shifts of 7 sites. So few sites make the known error itself unsure, and five of them are complex ions, which we calculated in salts of our own choice.", "The remaining notes are on the crystal's structure and ground state.", "Another structure of this formula, a measured one (COD 2020030) in space group I-42m, lies 45 meV per atom below the crystal."]}, "run_times": {"this_property": ["r²SCAN single point with electric field gradients (8 atoms, 2,304 k-points): 1.9 min on 4 vCPUs (Intel Xeon).", "r²SCAN single point with electric field gradients on a coarser k-mesh as a check (8 atoms, 1,176 k-points): 66 s on 4 vCPUs (Intel Xeon).", "r²SCAN single point (8 atoms, 576 k-points): 43 s on 4 vCPUs (Intel Xeon).", "Together these used 15 vCPU-minutes."]}}